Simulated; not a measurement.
{"formula": "ZnFe2O4", "space_group": "Fd-3m", "property": "a first look at the phonon spectrum and its stability", "method": {"name": "harmonic phonons in a learned potential, starting from the crystal as relaxed in r²SCAN+U (U = 2.5 eV on Fe)", "program": "the learned potential PET-OMat", "settings": {"potential": "PET-OMat"}, "run_in": "PET-OMat", "by_quantity": ["standard entropy: PET-OMat, harmonic, on a structure that the potential relaxed and DFT didn't, at 298 K", "heat capacity: PET-OMat, harmonic, at constant volume, on a structure that the potential relaxed and DFT didn't, at 298 K", "highest phonon at Γ without LO–TO splitting: PET-OMat, harmonic, on a structure that the potential relaxed and DFT didn't"], "in_general": "The potential, and not DFT, relaxes the crystal. Force constants come from moving each atom in a supercell. A potential has no electric fields or spins, so the LO–TO splitting is missing. In PET-MAD, 14 of 217 non-magnetic crystals known at room temperature have imaginary modes, and nine in ten of the stable ones' entropies lie within 8% of measured ones (CRC Handbook; Robie and Hemingway, 1995). The potential gives the forces, and no DFT is run. Our own scripts relax the crystal, and find the force constants and frequencies at the calculated wavevectors. phonopy interpolates, and the scripts sum over its modes."}, "notes": ["Dispersion: every mode's frequency in cm⁻¹ along three lines from Γ, in the reciprocal axes of the conventional cell, up to the wave that doubles the primitive cell. A point with * is interpolated."], "structure": {"origin_choice": 2, "cell": {"a": 8.449}, "sites": [["Zn", "8a", 0.125, 0.125, 0.125], ["Fe", "16d", 0.5, 0.5, 0.5], ["O", "32e", 0.26, 0.26, 0.26]], "relaxed_in": "r²SCAN+U (U = 2.5 eV on Fe)", "starting_structure": "a measured one from the Crystallography Open Database"}, "values": {"has_no_imaginary_phonon_by_a_learned_potential": true, "lowest_optical_phonon_at_Γ_(negative_if_imaginary)_by_a_learned_potential_in_cm⁻¹": 133, "highest_phonon_at_Γ_without_the_LO_shift_by_a_learned_potential_in_cm⁻¹": 633, "lowest_phonon_among_the_waves_that_double_the_cell_(negative_if_imaginary)_by_a_learned_potential_in_cm⁻¹": 89, "most_imaginary_phonon_(negative_or_0_if_there_is_none)_by_a_learned_potential_in_cm⁻¹": 0, "top_of_the_phonon_spectrum_by_a_learned_potential_in_cm⁻¹": 639, "mean_phonon_frequency_by_a_learned_potential_in_cm⁻¹": 340, "ratio_of_the_lowest_phonon_gap's_upper_edge_to_its_lower_(1_if_there_is_no_gap)_by_a_learned_potential": 1, "zero-point_energy_by_a_learned_potential_in_meV_per_atom": 63.2, "vibrational_entropy_at_298_K_by_a_learned_potential_in_J/(K·mol_of_atoms)": 18.7, "harmonic_heat_capacity_at_298_K_by_a_learned_potential_in_J/(K·mol_of_atoms)": 19.6}, "notes_on_the_results": {"notes": ["Harmonic phonons in the learned potential PET-OMat, which learned PBE, from moving each atom in a supercell at least 12 Å across. The potential itself relaxed the crystal, to 11.12 Å³ per atom, and every value here is for that structure, which DFT didn't relax. The potential has no electric fields, so a polar insulator's LO–TO splitting is missing, and the top of its spectrum may be too low. PET-OMat learned the oxides and fluorides of Fe with a Hubbard U. PET-OMat takes no spins as input, and learned mostly from parallel ones.", "Stability: no mode is imaginary at the wavevectors that were calculated, and the interpolation finds none between them, though it can miss a weak instability to a uniform strain.", "At Γ the optical modes are at 133 (×3), 163 (×3), 165 (×3), 220 (×2), 314 (×3), 315 (×3), 342 (×2), 358 (×3), 360 (×3), 406, 427 (×3), 468 (×2), 510 (×3), 557 (×3), 612 and 633 cm⁻¹. The whole spectrum's top is 639 cm⁻¹.", "On the zone's boundary, where a wave doubles the cell, the lowest mode at each point is 89 cm⁻¹ at L and 110 cm⁻¹ at X. The softest has 51% of its kinetic energy on Fe, 28% on Zn and 21% on O, and moves the atoms mostly across the wavevector. Fe moves furthest.", "The spectrum has no gap wider than 6 cm⁻¹.", "The mean frequency is 340 cm⁻¹. By element it is 171 for Zn, 247 for Fe and 429 for O. At 298 K the root-mean-square displacement along one axis is 0.078 Å for Zn, 0.069 Å for Fe and 0.074 Å for O.", "The zero-point energy is 63.2 meV per atom, and the vibrational free energy, with it, is 38 meV per atom at 298 K, −46 at 600 K and −215 at 1000 K. At 298 K the entropy is 18.7 and the heat capacity at constant volume 19.6 J/(K·mol of atoms), which is 79% of 3R. These leave out anharmonicity, thermal expansion and any part of the electrons or spins.", "Along (ζ, 0, 0), ζ = 0: 0 (×3), 133 (×3), 163 (×3), 165 (×3), 220 (×2), 314 (×3), 315 (×3), 342 (×2), 358 (×3), 360 (×3), 406, 427 (×3), 468 (×2), 510 (×3), 557 (×3), 612, 633; ζ = 1/2*: 73 (×2), 126, 131 (×2), 145, 155, 159 (×2), 176, 190 (×2), 208, 242, 297 (×2), 318, 321, 330 (×2), 331, 354 (×2), 362, 367 (×2), 368, 392, 438, 438, 446 (×2), 453, 487, 504 (×2), 538, 554 (×2), 574, 603, 631; ζ = 1: 110 (×2), 122 (×2), 154 (×2), 156 (×2), 184 (×2), 225 (×2), 243 (×2), 252 (×2), 323 (×2), 327 (×2), 340 (×2), 361 (×2), 367 (×2), 411 (×2), 425 (×2), 490 (×2), 497 (×2), 513 (×2), 519 (×2), 580 (×2), 603 (×2).", "Along (ζ, ζ, 0), ζ = 0: as above; ζ = 1/2*: 77, 107, 119, 135, 140, 147, 148, 165, 173, 185, 190, 210, 221, 246, 279, 295, 304, 322, 331, 333, 344, 347, 350, 357, 361, 378, 386, 396, 426, 439, 449, 481, 483, 489, 497, 505, 534, 545, 576, 589, 597, 631; ζ = 1: 110 (×2), 122 (×2), 154 (×2), 156 (×2), 184 (×2), 225 (×2), 243 (×2), 252 (×2), 323 (×2), 327 (×2), 340 (×2), 361 (×2), 367 (×2), 411 (×2), 425 (×2), 490 (×2), 497 (×2), 513 (×2), 519 (×2), 580 (×2), 603 (×2).", "Along (ζ, ζ, ζ), ζ = 0: as above; ζ = 1/4*: 53 (×2), 122, 131, 132 (×2), 157, 158 (×2), 178 (×2), 188, 228 (×2), 306, 307 (×2), 322, 322 (×2), 345 (×2), 354 (×2), 354, 376 (×2), 383, 427, 431 (×2), 462, 465 (×2), 505 (×2), 536, 550 (×2), 580, 606, 638; ζ = 1/2: 89 (×2), 118 (×2), 128, 148, 155 (×2), 173, 198 (×2), 230, 232 (×2), 269, 299 (×2), 324 (×2), 337, 341, 347 (×2), 364 (×2), 373, 386 (×2), 438 (×2), 460 (×2), 466, 502, 510 (×2), 535 (×2), 581, 587, 624, 624."]}, "run_times": {"this_calculation": ["The learned potential PET-OMat, relaxation, and finite-displacement phonons in a supercell (112 atoms, 84 displacements): 39 s on 4 vCPUs (AMD EPYC).", "phonopy, phonon spectrum and thermal properties from given force constants (14 atoms): 2 s on 4 vCPUs (Intel Xeon).", "phonopy, phonon dispersion from given force constants (14 atoms): 1 s on 4 vCPUs (Intel Xeon).", "Together these used 2.8 vCPU-minutes."]}}